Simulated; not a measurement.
{"property": "formation energy and charge levels of a defect in a 2D semiconductor or insulator", "host": "monolayer HfS₂ (1T)", "formula": "HfS2", "defect": "an interstitial of Hf inside the layer", "symbol": "Hf_i", "series": ["Interstitials in monolayer HfS₂, with what is put in changing", "Monolayers with Hf as an interstitial, with the host changing"], "method": "Plane-wave PAW DFT in our DFT code, on a free-standing monolayer that repeats only in its plane, with no symmetry and no vibrations. r²SCAN+rVV10 made 78 rough relaxations in a cell of 36 sites at one k-point, from different sites, remade bonds, random moves and net spins, and from the lowest neutral shapes among 120 relaxations in the learned potential PET-MAD and in another. r²SCAN+rVV10 relaxed the lowest few at each charge in the main cell of 108 sites at Γ, and HSE06, which has no dispersion here, relaxed the lowest few of those, and each charge's shape at the next. r²SCAN+rVV10 also tried HSE06's lowest. rev-vdW-DF2 relaxed only r²SCAN+rVV10's lowest, or failing that HSE06's. Each of these three functionals has its own lattice, which is held. Forces were brought under 0.025 eV/Å. The charges from −2 to +2 were tried. The screened hybrid is a single point on HSE06's structure. It is r²SCAN with a share of exact exchange that follows the sheet's calculated screening, from 10% at short range to 100% at long range. Spin–orbit coupling is only in the values that name it, which are single points with any moment along the normal. Each listed charge's lowest state in the main cell was tested by our DFT code's search for lower electronic states. A charged cell is corrected to a lone defect by our own form of the dielectric-slab correction (after Komsa and others, Phys. Rev. X 4, 031044), with r²SCAN+rVV10's static polarisabilities and the far atoms' potentials.", "lab_check_and_known_error": "This kind missed its lab check for levels, sites and ionisation energies, and passed it for the type of doping. The levels were measured by tunnelling in Mo and W dichalcogenides on substrates, while these sheets are free, and are themselves uncertain by 0.1 to 0.35 eV. With spin–orbit shifts added, HSE06's one-electron levels missed 21 measured depths by 0.30 eV on average (14% of the gap, against a mark of 10%), mostly by being shallower, and ordered 87% of clearly different pairs rightly. Its charge transition levels missed 12 by 0.29 eV (15%), the screened hybrid's by 0.27 (14%), and both ordered only 55% rightly. HSE06 had the measured type of doping in 24 of 26 cases, and the site, shape or spin in 10 of 14, some of them measured on thicker crystals, and two hosts' ionisation energies missed by 3% on average. Before doubtful measurements were set aside those were 25 of 29, 10 of 15 and, for three hosts, 6%. No formation energy was checked against a measurement. In r²SCAN+rVV10, and mostly in Mo and W dichalcogenides, a cell about twice as large moved formation energies and levels by 0.02 eV on average (under 1% of the mean energy or gap), though a shallow carrier's can move by 0.2. In that functional VASP repeated 49 formation energies to 0.02 eV on average (0.7% of their mean size), and 99 levels to under 0.01 eV (0.3% of the gap). In 59 cases from across this kind, a search with three times the starts found an HSE06 state that was over 0.1 eV lower (4% of a typical gap) at 10 of 195 charges, by up to 0.85 eV, though at none in a Mo or W dichalcogenide.", "definitions": "A defect counts as named while its guests stay near their sites and no other atom leaves its own by most of a bond. Other defects of the same atoms, such as swaps, weren't searched in full. Charge transition levels are thermodynamic, between the lowest shapes and spins found at each charge, and include the weakly screened energy of charging a sheet in vacuum. Of the band gaps, only the screened hybrid's and G₀W₀'s have that energy too, so a level just beyond another method's edge (a negative depth) can be inside a free sheet's gap. The screened hybrid's depths can be a few tenths of an eV too large, as its gap is mostly wider than G₀W₀'s and lacks spin–orbit coupling. A substrate or a dielectric would narrow the gap, and make donors and acceptors shallower. A carrier spreads over the cell if its mean weight on the outer half of the atoms is over 60% of that on all. A charge that is only such a carrier isn't counted, and a method that doesn't hold a charge has no value for its levels. A defect that is positive at mid-gap acts as a donor, and one that is negative as an acceptor, while a neutral one may still be a deep trap. There two charges are given where a level lies within 0.1 eV, and a neutral defect's spread carrier counts as given up. The screening length is 2π times the in-plane polarisability. One-electron levels are Kohn–Sham eigenvalues above that method's valence band, aligned by the far atoms with no charge correction. They're among the ten bands on either side of the last filled one, less those that spread over the cell. Without spin or spin–orbit coupling each holds two electrons. HSE06's solid reservoirs have r²SCAN+rVV10's cells, which are scaled to its own minimum unless they hold layers, chains or molecules. In a limit that is rich in one of the host's elements, the monolayer sets the other's, and no further compound is considered. A method in which the monolayer is unstable against its elements has no such limits. Heights count from the bent sheet, and nearest atoms are in Å from the defect's middle, with z along the normal. Moments are Hirshfeld's. A small v is a vacancy.", "notes": ["In HSE06 and r²SCAN+rVV10 neutral Hf_i is metastable, since the same atoms are lower as another defect, which is described at the end. No barrier between them was calculated, and no other neutral value is of that form.", "Hf_i(0) is counted, in r²SCAN+rVV10 and the runs that start from it, with a net spin of 2 μB.", "At the charge -1, r²SCAN+rVV10 didn't hold a further electron at the defect.", "At the charge -2, r²SCAN+rVV10 didn't hold a further electron at the defect.", "The charge +3 wasn't tried, and may be stable too."], "host_values": {"lattice_constants_Å": {"HSE06": [3.649], "r²SCAN+rVV10": [3.633], "rev-vdW-DF2": [3.629]}, "bonds_in_HSE06_Å": {"Hf–S": [2.55]}, "band_gap_eV": {"HSE06": 2.18, "screened hybrid": 3.05, "r²SCAN+rVV10": 1.63, "rev-vdW-DF2": 1.22, "r²SCAN+rVV10 with spin–orbit coupling": 1.56, "G₀W₀ from r²SCAN, on HSE06's structure": 3.04}, "valence_band_from_the_vacuum_eV": {"HSE06": -7.06, "screened hybrid": -7.5, "r²SCAN+rVV10": -6.71, "rev-vdW-DF2": -6.52, "r²SCAN+rVV10 with spin–orbit coupling": -6.64}, "static_screening_length_in_r²SCAN+rVV10_Å": 101.8, "carriers_trapped_by_the_perfect_sheet": {"about": "In the same cells and methods, the sheet with no defect was searched for a pair of holes or of electrons that traps itself, from joined atoms and broken bonds, and in HSE06 for a single carrier, from a few distortions. A positive depth means that they are lower trapped than in the band, and a negative one that the state is metastable. No barrier to trapping was calculated, and none of this was checked against a measurement.", "states": [{"carriers": "two holes", "structure_in_HSE06": "Of the host's atoms, these have drawn together: S–S from 3.65 to 2.09 Å. Of the host's atoms, these have drawn apart: Hf–S from 2.55 to 3.66 Å (×2). The sheet bends by 0.2 Å across the cell.", "transition": "(+2/0)", "above_the_valence_band_eV": {"HSE06": -0.27, "screened hybrid": 0.06, "r²SCAN+rVV10": -0.7}}]}, "formation_energy_eV_per_formula_unit": {"HSE06": -5.32, "r²SCAN+rVV10": -5.21, "rev-vdW-DF2": -4.72}}, "formation_energy_when_neutral_eV": {"caution": "Some of these results are doubtful; see the notes after them.", "from hcp Hf": {"HSE06": 2.14, "r²SCAN+rVV10": 2.17, "rev-vdW-DF2": 1.81}, "Hf-rich": {"HSE06": 2.14, "r²SCAN+rVV10": 2.17, "rev-vdW-DF2": 1.81}, "S-rich": {"HSE06": 7.45, "r²SCAN+rVV10": 7.37, "rev-vdW-DF2": 6.53}, "notes_on_the_results": {"caution": ["The defect overlaps its images, so this value depends on the cell's size. In r²SCAN+rVV10 it moves by +0.19 eV from Γ to the zone's boundary. In r²SCAN+rVV10 and rev-vdW-DF2 a carrier spreads over the cell, unlike in HSE06. At the charge 0, r²SCAN+rVV10 has another shape or spin than HSE06, and rev-vdW-DF2 starts from that. At the charge 0 the same atoms were 0.4 eV lower as another defect, in HSE06, which isn't counted."]}}, "energy_released_as_the_free_neutral_atom_joins_the_sheet_eV": {"HSE06": 3.97, "r²SCAN+rVV10": 4.52, "rev-vdW-DF2": 4.67}, "charge_with_the_Fermi_level_at_mid_gap": {"HSE06": "+2", "screened hybrid": "+2", "r²SCAN+rVV10": "+2", "rev-vdW-DF2": "+2 or +1"}, "charges_stable_within_the_gap": {"HSE06": [2, 1, 0], "screened hybrid": [2, 1, 0]}, "charge_transition_levels": [{"transition": "(+2/+1)", "from_the_vacuum_eV": {"HSE06": -5.68, "screened hybrid": -5.71, "r²SCAN+rVV10": -5.73, "rev-vdW-DF2": -5.82, "r²SCAN+rVV10 with spin–orbit coupling": -5.72}, "above_the_valence_band_eV": {"HSE06": 1.38, "screened hybrid": 1.78, "r²SCAN+rVV10": 0.98, "rev-vdW-DF2": 0.7, "r²SCAN+rVV10 with spin–orbit coupling": 0.92}, "below_the_conduction_band_eV": {"HSE06": 0.81, "screened hybrid": 1.27, "r²SCAN+rVV10": 0.65, "rev-vdW-DF2": 0.52, "r²SCAN+rVV10 with spin–orbit coupling": 0.65}}, {"transition": "(+1/0)", "caution": "Some of these results are doubtful; see the notes after them.", "from_the_vacuum_eV": {"HSE06": -5.22, "screened hybrid": -5.23, "r²SCAN+rVV10": -5.29, "rev-vdW-DF2": -5.5, "r²SCAN+rVV10 with spin–orbit coupling": -5.28}, "above_the_valence_band_eV": {"HSE06": 1.84, "screened hybrid": 2.26, "r²SCAN+rVV10": 1.42, "rev-vdW-DF2": 1.02, "r²SCAN+rVV10 with spin–orbit coupling": 1.36}, "below_the_conduction_band_eV": {"HSE06": 0.35, "screened hybrid": 0.79, "r²SCAN+rVV10": 0.21, "rev-vdW-DF2": 0.2, "r²SCAN+rVV10 with spin–orbit coupling": 0.2}, "notes_on_the_results": {"caution": ["In r²SCAN+rVV10, rev-vdW-DF2 and r²SCAN+rVV10 with spin–orbit coupling a carrier spreads over the cell, unlike in HSE06. At the charge 0, r²SCAN+rVV10 has another shape or spin than HSE06, and rev-vdW-DF2 starts from that. At the charge 0 the same atoms were 0.4 eV lower as another defect, in HSE06, which isn't counted."]}}], "agreement_of_the_methods": "HSE06, r²SCAN+rVV10 and rev-vdW-DF2 agree on the sign of the formation energy from the elements, and span 0.36 eV, or 17% of the largest. HSE06, screened hybrid, r²SCAN+rVV10 and rev-vdW-DF2 agree on its charge at mid-gap, though a level lies close to there. From the vacuum, the 4 functionals' (+2/+1) levels span 0.14 eV, or 6% of HSE06's gap. From the vacuum, the 4 functionals' (+1/0) levels span 0.28 eV, or 13% of HSE06's gap.", "states": [{"charge": 2, "method": "HSE06", "net_spin_μB": 0, "structure": "One Hf lies 1.30 Å along the normal and 0.57 Å sideways from a site of Hf, with 4 S at 2.41 (×2), 2.45 and 2.53 Å and 5 Hf at 2.94, 3.46 (×2) and 4.07 (×2) Å. From it, that site's other neighbours are 2 S at 4.30 Å. One Hf lies 1.30 Å along the normal and 0.58 Å sideways from a site of Hf, with 4 S at 2.41 (×2), 2.45 and 2.53 Å and 5 Hf at 2.94, 3.46 (×2) and 4.07 (×2) Å. The sheet bends by 0.4 Å across the cell.", "Bader_charges_e": ["Hf +1.87", "Hf +1.87"], "one_electron_levels_in_the_gap_eV": {"HSE06": ["0.96: filled, 70% on Hf, 30% on S"], "r²SCAN+rVV10 with spin–orbit coupling": ["0.75 (×2): filled"]}, "charge_correction_eV": 2.08, "nearest_atoms": ["Hf 0.50 -0.29 -1.35", "Hf -0.50 0.29 1.35", "S 1.58 -0.91 0.85", "S -1.58 0.91 -0.85", "S 0.13 2.55 1.85", "S 2.15 1.39 -1.85", "S -2.15 -1.39 1.85", "S -0.13 -2.55 -1.85", "Hf -1.81 3.31 0.31", "Hf 1.81 -3.31 -0.31", "Hf 3.77 0.09 -0.31", "Hf -3.77 -0.09 0.31", "S 3.59 -2.07 -1.67", "S -3.59 2.07 1.67", "Hf -1.90 -3.29 0.00", "Hf 1.90 3.29 0.00"]}, {"charge": 1, "method": "HSE06", "net_spin_μB": 1, "structure": "One Hf lies 1.28 Å along the normal and 0.51 Å sideways from a site of Hf, with 4 S at 2.43 (×2), 2.47 and 2.56 Å and 5 Hf at 2.85, 3.49 (×2), 3.87 and 3.92 Å. From it, that site's other neighbours are 2 S at 4.29 Å. One Hf lies 1.28 Å along the normal and 0.51 Å sideways from a site of Hf, with 4 S at 2.43 (×2), 2.47 and 2.55 Å and 5 Hf at 2.85, 3.49 (×2), 3.88 and 3.91 Å. The sheet bends by 0.4 Å across the cell.", "largest_moments_μB": ["Hf 0.21", "Hf 0.21", "Hf 0.14", "Hf 0.11"], "Bader_charges_e": ["Hf +1.74", "Hf +1.74"], "one_electron_levels_in_the_gap_eV": {"HSE06": ["0.96: up, filled, 72% on Hf, 28% on S", "1.51: up, filled, 61% on Hf, 39% on S", "1.15: down, filled, 73% on Hf, 27% on S"], "r²SCAN+rVV10 with spin–orbit coupling": ["0.72: filled", "0.91: filled", "1.22: filled"]}, "charge_correction_eV": 0.57, "nearest_atoms": ["Hf 0.44 -0.25 -1.33", "Hf -0.44 0.26 1.33", "S -1.65 0.95 -0.81", "S 1.65 -0.96 0.81", "S 0.09 2.55 1.90", "S 2.17 1.36 -1.91", "S -2.16 -1.37 1.89", "S -0.11 -2.55 -1.89", "Hf 3.77 0.06 -0.36", "Hf -1.84 3.29 0.36", "Hf -3.78 -0.07 0.36", "Hf 1.83 -3.30 -0.36", "Hf 1.80 3.12 0.00", "Hf -1.82 -3.15 0.00", "S 3.64 -2.11 -1.72", "S -3.65 2.10 1.72"], "next_states_found": [{"higher_by_eV": {"HSE06": 0.2}, "net_spin_μB": 1, "structure": "One Hf lies 1.29 Å along the normal and 0.58 Å sideways from a site of Hf, with 4 S at 2.40 (×2), 2.46 and 2.53 Å and 5 Hf at 2.92, 3.46 (×2) and 4.08 (×2) Å. From it, that site's other neighbours are 2 S at 4.29 Å. One Hf lies 1.29 Å along the normal and 0.59 Å sideways from a site of Hf, with 4 S at 2.40 (×2), 2.46 and 2.53 Å and 5 Hf at 2.92, 3.46 (×2) and 4.08 (×2) Å. The sheet bends by 0.4 Å across the cell."}]}, {"charge": 0, "method": "HSE06", "net_spin_μB": 0, "structure": "One Hf lies 1.26 Å along the normal and 0.46 Å sideways from a site of Hf, with 4 S at 2.45 (×2), 2.48 and 2.60 Å and 5 Hf at 2.78, 3.49, 3.51, 3.71 and 3.78 Å. From it, that site's other neighbours are 2 S at 4.29 Å. One Hf lies 1.26 Å along the normal and 0.46 Å sideways from a site of Hf, with 4 S at 2.43, 2.45, 2.48 and 2.60 Å and 5 Hf at 2.78, 3.49, 3.51, 3.71 and 3.78 Å. The sheet bends by 0.5 Å across the cell.", "Bader_charges_e": ["Hf +1.61", "Hf +1.61"], "one_electron_levels_in_the_gap_eV": {"HSE06": ["1.23: filled, 74% on Hf, 26% on S", "1.65: filled, 65% on Hf, 35% on S"], "r²SCAN+rVV10 with spin–orbit coupling": ["0.71: filled", "0.89: filled", "1.20: filled"]}, "nearest_atoms": ["Hf 0.40 -0.22 -1.31", "Hf -0.40 0.24 1.31", "S 1.70 -1.00 0.80", "S -1.71 0.97 -0.80", "S 0.05 2.55 1.94", "S 2.18 1.32 -1.94", "S -2.16 -1.34 1.92", "S -0.08 -2.54 -1.92", "Hf 1.73 2.99 0.00", "Hf -1.75 -3.03 0.00", "Hf -1.85 3.27 0.38", "Hf 3.76 0.03 -0.38", "Hf 1.84 -3.29 -0.39", "Hf -3.77 -0.06 0.39", "S 3.69 -2.14 -1.75", "S -3.70 2.12 1.75"], "next_states_found": [{"higher_by_eV": {"HSE06": 0.1}, "net_spin_μB": 2, "structure": "One Hf lies 1.27 Å along the normal and 0.52 Å sideways from a site of Hf, with 4 S at 2.42 (×2), 2.47 and 2.56 Å and 5 Hf at 2.83, 3.49 (×2), 3.87 and 3.92 Å. From it, that site's other neighbours are 2 S at 4.29 Å. One Hf lies 1.27 Å along the normal and 0.52 Å sideways from a site of Hf, with 4 S at 2.43 (×2), 2.47 and 2.56 Å and 5 Hf at 2.83, 3.49 (×2), 3.87 and 3.92 Å. The sheet bends by 0.4 Å across the cell."}]}], "lowest_neutral_shapes_of_the_search": [{"method": "r²SCAN+rVV10, roughly, in the small cell", "above_the_lowest_eV": 0.0, "net_spin_μB": 0, "structure": "One Hf lies 1.26 Å along the normal and 0.51 Å sideways from a site of Hf, with 4 S at 2.42 (×2), 2.46 and 2.62 Å and 5 Hf at 2.78, 3.46 (×2) and 3.77 (×2) Å. From it, that site's other neighbours are 2 S at 4.27 Å. One Hf lies 1.25 Å along the normal and 0.51 Å sideways from a site of Hf, with 4 S at 2.42 (×2), 2.46 and 2.62 Å and 5 Hf at 2.78, 3.46 (×2), 3.76 and 3.78 Å. The sheet bends by 0.2 Å across the cell."}, {"method": "r²SCAN+rVV10, roughly, in the small cell", "above_the_lowest_eV": 1.53, "net_spin_μB": 0, "structure": "One Hf lies 1.09 Å along the normal and 0.77 Å sideways from a site of Hf, with 5 S at 2.38, 2.46, 2.51, 2.64 and 2.78 Å and 5 Hf at 2.73, 3.23, 3.36, 3.78 and 3.96 Å. From it, that site's other neighbours are 1 S at 4.90 Å. One Hf lies 1.09 Å along the normal and 0.76 Å sideways from a site of Hf, with 5 S at 2.38, 2.46, 2.51, 2.64 and 2.78 Å and 5 Hf at 2.73, 3.23, 3.36, 3.78 and 3.96 Å. Around a taken site of Hf, S–S has closed from 3.63 to 3.12 Å (×2). The sheet bends by 0.2 Å across the cell."}, {"method": "r²SCAN+rVV10, roughly, in the small cell", "above_the_lowest_eV": 1.94, "net_spin_μB": 0, "structure": "One Hf lies 0.49 Å along the normal and 1.18 Å sideways from a site of Hf, with 5 S at 2.44 (×2), 2.45, 2.51 and 2.99 Å and 4 Hf at 2.87 (×2), 3.27 and 3.32 Å. From it, that site's other neighbours are 2 S at 3.76 and 4.30 Å. One Hf lies 0.35 Å from the sheet's middle plane, in a hollow, with 6 S at 2.38, 2.57, 2.61, 2.67, 2.83 and 3.00 Å and 4 Hf at 2.87 (×2), 3.21 and 3.38 Å. Of the host's atoms, these have drawn apart: Hf–S from 2.54 to 4.20 Å. The sheet bends by 0.4 Å across the cell."}, {"method": "r²SCAN+rVV10, roughly, in the small cell", "above_the_lowest_eV": 2.21, "net_spin_μB": 0, "structure": "One Hf lies 1.07 Å along the normal and 0.67 Å sideways from a site of Hf, with 5 S at 2.36, 2.47, 2.54, 2.58 and 2.61 Å and 5 Hf at 2.74, 3.35, 3.38, 3.71 and 3.84 Å. From it, that site's other neighbours are 1 S at 4.60 Å. One Hf lies 1.07 Å along the normal and 0.67 Å sideways from a site of Hf, with 5 S at 2.36, 2.47, 2.54, 2.58 and 2.61 Å and 5 Hf at 2.74, 3.34, 3.38, 3.71 and 3.84 Å. From it, that site's other neighbours are 1 S at 4.60 Å. One Hf lies in the sheet's middle plane, in a hollow, with 6 S at 2.51 (×2), 2.65 (×2) and 2.84 (×2) Å and 4 Hf at 2.74 (×2) and 3.25 (×2) Å. Around a taken site of Hf, S–S has closed from 3.63 to 3.10 Å. Around a taken site of Hf, S–S has closed from 3.63 to 3.10 Å. Those two sites are 3.64 Å apart, in one plane of atoms. The sheet bends by 0.4 Å across the cell."}], "the_same_neutral_atoms_as_another_defect": {"lower_by_eV": {"HSE06": 0.36, "r²SCAN+rVV10": 0.43}, "method": "HSE06", "net_spin_μB": 0, "structure": "One Hf lies 0.98 Å beyond the sheet's outer plane of atoms, in line with a site of S on the sheet's far side along the normal, with 3 S at 2.39 Å and 3 Hf at 3.08 (×2) and 3.44 Å."}, "run_times": ["r²SCAN+rVV10 single point in our DFT code (36 atoms): 14 s on 4 vCPUs (AMD EPYC).", "r²SCAN+rVV10 rough relaxations of the search, up to eight in turn, in our DFT code, 14 runs (37 atoms): 112 to 1,843 s each on 4 vCPUs (AMD EPYC, Intel Xeon).", "relaxations with a learned potential, and not DFT (37 atoms): 10 s on one shared H100.", "relaxations with the learned potential PET-MAD, and not DFT (37 atoms): 78 s on 16 vCPUs (AMD EPYC).", "r²SCAN+rVV10 single point in our DFT code, 5 runs (108 to 109 atoms): 43 to 99 s each on 16 vCPUs (AMD EPYC, Intel Xeon).", "r²SCAN+rVV10 relaxation in our DFT code, 12 runs (109 atoms): 58 to 441 s each on 16 vCPUs (AMD EPYC, Intel Xeon).", "HSE06 single point in our DFT code (108 atoms): 17 s on one H200.", "HSE06 relaxation in our DFT code, 7 runs (109 atoms): 13 to 22 s each on one H100.", "r²SCAN+rVV10 search for a lower electronic state in our DFT code, 5 runs (109 atoms): 289 to 2,005 s each on 16 vCPUs (Intel Xeon).", "HSE06 search for a lower electronic state in our DFT code, 4 runs (109 atoms): 36 to 91 s each on one H100.", "screened hybrid single point in our DFT code (108 atoms): 38 s on one H200.", "screened hybrid single point with a search for a lower electronic state in our DFT code, 3 runs (109 atoms): 50 to 100 s each on one H100.", "rev-vdW-DF2 single point in our DFT code (108 atoms): 30 s on 16 vCPUs (AMD EPYC).", "rev-vdW-DF2 relaxation with a search for a lower electronic state in our DFT code, 3 runs (109 atoms): 71 to 202 s each on 16 vCPUs (AMD EPYC).", "r²SCAN+rVV10 spin–orbit single point in our DFT code (108 atoms): 22 s on one H100.", "r²SCAN+rVV10 spin–orbit single point with a search for a lower electronic state in our DFT code, 3 runs (109 atoms): 20 to 47 s each on one H100."]}